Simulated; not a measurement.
{"formula": "CrP2O8", "space_group": "C2/c", "property": "lattice thermal conductivity", "of": {"temperature_K": 600}, "method": {"name": "the phonons' Boltzmann equation with three-phonon, four-phonon and isotope scattering but none by spins, and wave-like tunnelling between branches, on forces from r²SCAN", "program": "The DFT code, phono3py 4.13 and FourPhonon 1.3, with our own scripts for the force constants", "known_error": "In our test of r²SCAN near 300 K on 44 crystals that are bonded in three dimensions, it lay typically 13% above single crystals' measured values and 50% above polycrystals', and one in ten was off by a factor of 2. None of those was a metal or a magnet, or held hydrogen."}, "notes": ["The crystal is taken as perfectly ordered, and any mixing of its elements on one kind of site, as in a solid solution, would usually lower the conductivity, and greatly if their masses differ widely.", "The conductivity is a mean over directions, for the perfect lattice as it is at 0 K, whether or not that survives to this temperature.", "The force constants were fitted to the forces in 70 randomly displaced supercells, without the long-range forces of Born charges, for which the crystal's gap in r²SCAN is too narrow.", "The forces are those of the ferromagnetic state that was calculated, at 0 K. Heat that the spins carry is left out, and so is their scattering of phonons. That scattering would lower the lattice's part, above all where the spins are disordered. In our test at 300 K, MnF₂, MnO and MnTe, and NiO and Fe₂O₃ with a U, came out at 0.7 to 1.4 times their measured conductivities, but Cr₂O₃ at 3.4 times.", "The strongest bonds set the cubic forces' share, which says little of a loosely held atom.", "The carriers' medians are weighted by the heat that each mode carries, and that of the free path needn't be the product of the other two. These medians follow whichever modes still carry the heat, so more scattering can raise them.", "The carriers' speed along a direction is only its part that way, and the figures that name no direction are of the mean.", "Branches are counted from the lowest at each wavevector.", "The phonons' mesh has 270 wavevectors, and a listed mode's share of the heat is that of all its equivalent wavevectors together. The modes nearest Γ also stand for the longer waves that the mesh misses, so their shares, and those of the lowest frequencies, depend on the mesh. The four-phonon rates are sampled at random, so the lifetime and share of a mode that is scattered mostly that way can be far off.", "Tunnelling between branches is in the conductivity, and is left out of the shares of the heat and of the medians.", "An element's sites are numbered in the order in which the structure lists them.", "The heat capacity and the diffusivity too are the vibrations' alone.", "Wavevectors q are in the reciprocal axes of the conventional cell.", "The remaining notes are on the crystal's structure and ground state.", "r²SCAN can choose the wrong magnetic order, or give one to a crystal that really has none."], "caution": "The crystal's structure or ground state is in some doubt; see the notes after the results.", "structure": {"cell": {"a": 8.979, "b": 4.853, "c": 13.502, "beta": 106.74}, "sites": [["Cr", "4a", 0, 0, 0], ["P", "8f", 0.1267, 0.4645, 0.3896], ["O", "8f", 0.0302, 0.2052, 0.39], ["O", "8f", 0.0868, 0.3114, 0.9551], ["O", "8f", 0.0854, 0.4318, 0.7707], ["O", "8f", 0.2028, 0.0998, 0.5876]], "relaxed_in": "r²SCAN", "starting_structure": "a calculated one from the Alexandria database"}, "values": {"conductivity_W_per_m_K": 3.1, "conductivity_by_axis_W_per_m_K": {"a": 4.2, "b": 2.9, "c": 2.0}, "principal_conductivities_W_per_m_K": [2.0, 2.9, 4.3], "isotopically_pure_conductivity_W_per_m_K": 3.1, "conductivity_in_100_nm_grains_W_per_m_K": 2.8, "conductivity_by_axis_within_one_100_nm_grain_W_per_m_K": {"a": 3.8, "b": 2.7, "c": 1.8}, "frequency_below_which_heat_is_carried_in_100_nm_grains_cm-1": {"50%": 99, "90%": 319}, "percent_of_heat_by_the_lowest_three_branches_in_100_nm_grains": 39, "lattice_thermal_diffusivity_mm2_per_s": 1.1, "isochoric_heat_capacity_MJ_per_m3_K": 2.77, "heat_carriers": {"median_free_path_nm": 6.7, "median_speed_km_per_s": 3.2, "median_lifetime_ps": 1.9, "percent_of_heat_capacity_that_carries_half_the_heat": 1.7}, "heat_carriers_along_the_best_direction": {"median_speed_km_per_s": 3.0, "median_lifetime_ps": 2.1, "percent_of_heat_capacity_that_carries_half_the_heat": 1.0}, "heat_carriers_along_the_worst_direction": {"median_speed_km_per_s": 2.0, "median_lifetime_ps": 2.9, "percent_of_heat_capacity_that_carries_half_the_heat": 0.47}, "frequency_below_which_heat_is_carried_cm-1": {"50%": 91, "90%": 299}, "percent_of_heat_by_frequency_cm-1": {"0 to 50": 19, "50 to 100": 36, "100 to 150": 15, "150 to 200": 10, "200 to 250": 7, "250 to 300": 4, "300 to 350": 4, "350 to 400": 3, "over 400": 4}, "percent_of_heat_by_branch": {"1": 11, "2": 17, "3": 14, "4": 10, "5": 12, "6": 4, "7 to 66": 31}, "modes_that_carry_the_most_heat": [{"branch": 5, "at": "q = (0, 0, 1/3)", "equivalent_wavevectors": 2, "frequency_cm-1": 53, "speed_km_per_s": 6.4, "lifetime_ps": 7.8, "percent_of_heat": 3.0}, {"branch": 2, "at": "q = (1/5, 1/9, −1/3)", "equivalent_wavevectors": 4, "frequency_cm-1": 45, "speed_km_per_s": 4.1, "lifetime_ps": 9.8, "percent_of_heat": 2.3}, {"branch": 2, "at": "q = (1/5, 0, 0)", "equivalent_wavevectors": 2, "frequency_cm-1": 30, "speed_km_per_s": 4.1, "lifetime_ps": 15, "percent_of_heat": 1.9}, {"branch": 4, "at": "q = (0, 1/9, 1/3)", "equivalent_wavevectors": 4, "frequency_cm-1": 57, "speed_km_per_s": 4.9, "lifetime_ps": 5.1, "percent_of_heat": 1.8}, {"branch": 3, "at": "q = (1/5, 0, 0)", "equivalent_wavevectors": 2, "frequency_cm-1": 60, "speed_km_per_s": 6.9, "lifetime_ps": 4.5, "percent_of_heat": 1.6}, {"branch": 2, "at": "q = (1/5, 1/9, 0)", "equivalent_wavevectors": 4, "frequency_cm-1": 49, "speed_km_per_s": 4.2, "lifetime_ps": 6.4, "percent_of_heat": 1.6}, {"branch": 2, "at": "q = (0, 0, 1/3)", "equivalent_wavevectors": 2, "frequency_cm-1": 26, "speed_km_per_s": 2.7, "lifetime_ps": 22, "percent_of_heat": 1.5}, {"branch": 3, "at": "q = (0, 1/9, 0)", "equivalent_wavevectors": 2, "frequency_cm-1": 41, "speed_km_per_s": 5.1, "lifetime_ps": 6.9, "percent_of_heat": 1.4}], "heat_capacity_weighted_anharmonic_linewidth_percent_of_frequency": 3.6, "that_linewidth_without_four_phonon_scattering_percent": 2.4, "cubic_forces_at_classical_thermal_displacements_percent_of_harmonic": 20, "four_phonon_percent_of_heat_carrying_phonons_scattering": 26, "tunnelling_percent_of_conductivity": 21}, "ground_state": {"method": "r²SCAN", "program": "dft", "energy_above_hull_meV_per_atom": 139, "magnetic_order": "ferromagnetic", "kind_of_order_is_decided_in_this_method": false}, "notes_on_the_results": {"notes": ["The direction of the lowest principal value lies 3° from c.", "The conductivity would be 35% higher without four-phonon scattering, and 1% lower in the relaxation-time approximation.", "Our own correction for the longest sound waves, which phono3py's mesh samples poorly, gives 9% of the conductivity.", "The grains' walls are taken to scatter every phonon. The conductivity in grains includes 0.66 W/(m K) of tunnelling, which was calculated again with the walls' scattering added to the modes' widths. The values by axis within one grain include tunnelling.", "Tunnelling isn't calculated again for the mean values without four-phonon scattering and with one isotope of each element, but is held at 0.65 W/(m K).", "By the fitted force constants, the lowest optical mode at Γ is 51 cm⁻¹, moving the atoms mostly along b, with 49% of its kinetic energy on O (18% on O4 and 15% on O2), 26% on P and 25% on Cr; and the lowest mode of the waves that double the cell, at q = (0, 0, 1/2), is 35 cm⁻¹, with 54% of its kinetic energy on O (16% on O4 and 13% on O2), 24% on P and 21% on Cr. Under 40 cm⁻¹ the fit can be off by tens of cm⁻¹, and can hide a weak instability. A mode can be low because its atoms are heavy, so these shares needn't show which atom is held most loosely.", "A separate calculation of its harmonic spectrum, by frozen waves, found no imaginary mode at its own wavevectors.", "The remaining notes are on the crystal's structure and ground state.", "The magnetic order is undecided, since the lowest states are too close to rank with confidence.", "Without a U, the gap in r²SCAN of a compound with moments on an open d shell can be several times too narrow."]}, "run_times": {"this_property": ["Drawing of randomly displaced supercells: 3 s on 4 vCPUs (AMD EPYC).", "r²SCAN single point, 74 runs (spin-polarised): from 30 s (66 atoms, 18 k-points) to 8.2 min (110 atoms, 20 k-points) on 16 vCPUs (AMD EPYC), summing to 2.2 h.", "phono3py and FourPhonon, phonon Boltzmann transport with three-phonon scattering and randomly sampled four-phonon processes, after a fit of force constants to given forces (22 atoms, 270 three-phonon q-points): 6.4 min on 16 vCPUs (AMD EPYC).", "Together these used 37 vCPU-hours."]}}